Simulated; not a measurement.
{"pair": "Pd–Te", "atomic_numbers": [46, 52], "series": ["Short-range repulsion between Pd and another atom", "Short-range repulsion between Te and another atom"], "about": "The energy of two neutral atoms as they're pushed together, over that of the separate atoms in the same method. It sets how an ion scatters and slows in plasma etching, sputtering and implantation. Each value is that of the lowest electronic state found with the nuclei at rest. A real collision can be too fast to stay in that state, and can eject electrons, and in a solid the neighbours change the last few eV.", "method": "All-electron calculations in PySCF, spin-unrestricted, with scalar relativity (spin-free X2C), Gaussian nuclei, density fitting and no spin–orbit coupling. The basis is Dyall's uncontracted all-electron triple-zeta one, to which we added even-tempered diffuse functions, and d and f functions in its gaps. It has no counterpoise correction. Of the functionals, r²SCAN is the main one, and only ωB97M-V has a term for dispersion.", "search": "At each distance r²SCAN searched the spins and the numbers of filled σ, π, δ and φ orbitals, in the like double-zeta basis, with real orbitals and the symmetry C2v. It moved one electron at a time, tried the neighbouring distances' configurations and orbitals, and tried opposite spins on the two atoms. The other methods ranked up to twelve of its configurations within 2 eV of its lowest, in that basis. Its own lowest few and each of theirs were then run in the triple-zeta basis, where each method gives its lowest. They all start from r²SCAN's orbitals, so they can miss a state that it puts higher or lacks, as where Hartree–Fock would part the two spins further, or slide into another of the same symmetry. No solution's stability was tested, so one may be a saddle point, and too high. For each free atom, up to eight within 2 eV were run in every method. A d-block atom was also run from every high-spin filling of its s and d orbitals, and of their hybrids. Under about 100 eV, Hartree–Fock then made a like search of its own for the pair, and gives the lower of its two results. MP2 and CCSD(T) weren't run on that search's states.", "correlated_methods": "CCSD(T) is unrestricted MP2 in the triple-zeta basis, plus the difference between CCSD(T) and MP2 in the double-zeta one, without its highest empty orbitals. For the pair it's the lowest over the configurations that are lowest in r²SCAN, ωB97M-V or MP2. A run with an amplitude over 0.6 has broken down, and isn't counted, for the pair or for an atom. CCSD(T) also needs the same Hartree–Fock determinant in both bases. So under 100 eV it isn't given where a jump in the difference between their MP2 correlation energies suggests otherwise, as at about 0.2% of points. MP2 and CCSD(T) correlate the outer 32 of the 98 electrons, and are given only at distances where a gap still lies between those and the rest. In MP2 tests of four heavy pairs that freeze shallow shells, that raised the repulsion by up to 4% at 20 to 110 eV, and by up to 16% at a few eV.", "formulas": "ZBL, Kr–C and Molière aren't calculations of this pair. They're the general screened Coulomb formulas that simulators of sputtering and implantation use, with the last two on Firsov's screening length, as in SDTrimSP's manual (Mutzke et al., report IPP 2019-02).", "numerical_checks": "A sample of 89 pairs was searched again, about twice as widely. Atoms with open d shells are the hardest to search, and there is one such atom in 39 of those pairs, and two in 14. Of the sample's 1845 distances, the second search was over 0.05 eV lower at 5 (at worst by 0.08 eV, for Mg–La at 2.2 Å, or 4% of its energy of 2.11 eV), and the first at 4 (at worst by 0.12 eV, for Br–Zr at 2 Å, or 7.1% of its energy of -1.67 eV). At 24 test geometries of 12 pairs, a much finer grid, exact integrals on the same density, and dropping fewer nearly dependent functions each moved r²SCAN's repulsion by at most 0.004 eV, and at most 0.7%.", "lab_check": "This sort of pair hasn't been checked against measurements, which we have only for pairs of noble gases. Pairs of noble gases missed our check against 26 curves of 14 pairs, which were fitted to the scattering of fast beams between 1954 and 1974, and mostly come from one review (Leonas, Sov. Phys. Usp. 15, 266 (1973)). At the middles of those curves, from 0.4 to 78 eV, r²SCAN's closest approach is off by a mean 5.4% (the mark was 5%, the signed mean is +3.7% and the worst 13%), CCSD(T)'s by 5.4% and the ZBL formula's by 9.7%. In its changes between pairs, of a mean 0.61 Å, r²SCAN is off by 21% (the mark was a third), with the right sign in 219 of the 222 over 0.1 Å.", "free_atoms_in_r²SCAN": {"Pd": {"spin": 0, "highest_filled_level_eV": -4.03, "spin_in_other_methods": {"Hartree–Fock": 2}}, "Te": {"spin": 2, "highest_filled_level_eV": -5.5}}, "energies_eV": [{"distance_Å": 0.35, "r²SCAN": 9005.1, "LDA": 8979.0, "PBE0": 8999.4, "ωB97M-V": 9005.3, "Hartree–Fock": 9020.1, "ZBL": 9249.8, "Kr–C": 8577.8, "Molière": 9670.4}, {"distance_Å": 0.4, "r²SCAN": 6228.0, "LDA": 6206.8, "PBE0": 6224.1, "ωB97M-V": 6229.0, "Hartree–Fock": 6242.7, "ZBL": 6383.2, "Kr–C": 5881.7, "Molière": 6933.8}, {"distance_Å": 0.45, "r²SCAN": 4510.0, "LDA": 4492.4, "PBE0": 4507.5, "ωB97M-V": 4511.6, "Hartree–Fock": 4524.9, "ZBL": 4529.3, "Kr–C": 4140.8, "Molière": 5078.7}, {"distance_Å": 0.5, "r²SCAN": 3357.7, "LDA": 3342.5, "PBE0": 3356.2, "ωB97M-V": 3360.0, "Hartree–Fock": 3373.7, "ZBL": 3287.1, "Kr–C": 2979.6, "Molière": 3778.7}, {"distance_Å": 0.6, "r²SCAN": 1910.8, "LDA": 1897.5, "PBE0": 1909.2, "ωB97M-V": 1912.5, "Hartree–Fock": 1925.9, "ZBL": 1824.6, "Kr–C": 1625.6, "Molière": 2162.4}, {"distance_Å": 0.7, "r²SCAN": 1100.2, "LDA": 1090.3, "PBE0": 1099.7, "ωB97M-V": 1102.5, "Hartree–Fock": 1113.4, "ZBL": 1067.6, "Kr–C": 935.2, "Molière": 1276.3}, {"distance_Å": 0.8, "r²SCAN": 662.2, "LDA": 655.2, "PBE0": 662.2, "ωB97M-V": 664.4, "Hartree–Fock": 673.0, "ZBL": 649.6, "Kr–C": 559.1, "Molière": 769.6}, {"distance_Å": 0.9, "r²SCAN": 416.5, "LDA": 411.2, "PBE0": 416.7, "ωB97M-V": 418.3, "Hartree–Fock": 424.5, "ZBL": 407.7, "Kr–C": 343.8, "Molière": 471.6}, {"distance_Å": 1.0, "r²SCAN": 268.2, "LDA": 263.9, "PBE0": 268.4, "ωB97M-V": 269.8, "Hartree–Fock": 274.7, "MP2": 268.9, "CCSD(T)": 270.1, "ZBL": 262.6, "Kr–C": 215.8, "Molière": 292.6}, {"distance_Å": 1.1, "r²SCAN": 172.8, "LDA": 169.2, "PBE0": 173.1, "ωB97M-V": 174.2, "Hartree–Fock": 178.7, "MP2": 172.7, "CCSD(T)": 174.2, "ZBL": 173.0, "Kr–C": 137.6, "Molière": 183.4}, {"distance_Å": 1.2, "r²SCAN": 110.2, "LDA": 107.3, "PBE0": 110.4, "ωB97M-V": 111.3, "Hartree–Fock": 114.6, "MP2": 110.0, "CCSD(T)": 110.9, "ZBL": 116.2, "Kr–C": 88.79, "Molière": 115.9}, {"distance_Å": 1.3, "r²SCAN": 69.76, "LDA": 67.52, "PBE0": 70.08, "ωB97M-V": 70.98, "Hartree–Fock": 73.38, "MP2": 69.54, "CCSD(T)": 70.36, "ZBL": 79.58, "Kr–C": 57.82, "Molière": 73.77}, {"distance_Å": 1.4, "r²SCAN": 43.5, "LDA": 41.54, "PBE0": 43.94, "ωB97M-V": 44.85, "Hartree–Fock": 46.97, "MP2": 43.01, "CCSD(T)": 43.96, "ZBL": 55.39, "Kr–C": 37.94, "Molière": 47.23}, {"distance_Å": 1.5, "r²SCAN": 26.51, "LDA": 24.85, "PBE0": 26.99, "ωB97M-V": 27.8, "Hartree–Fock": 29.93, "MP2": 26.05, "CCSD(T)": 26.9, "ZBL": 39.14, "Kr–C": 25.04, "Molière": 30.39}, {"distance_Å": 1.6, "r²SCAN": 15.55, "LDA": 14.11, "PBE0": 16.06, "ωB97M-V": 16.78, "Hartree–Fock": 18.78, "MP2": 15.15, "CCSD(T)": 15.93, "ZBL": 28.05, "Kr–C": 16.62, "Molière": 19.64}, {"distance_Å": 1.8, "r²SCAN": 3.882, "LDA": 2.741, "PBE0": 4.414, "ωB97M-V": 5.013, "Hartree–Fock": 6.847, "MP2": 3.644, "CCSD(T)": 4.271, "ZBL": 14.92, "Kr–C": 7.406, "Molière": 8.301}, {"distance_Å": 2.0, "r²SCAN": -0.849, "LDA": -1.787, "PBE0": -0.315, "ωB97M-V": 0.203, "Hartree–Fock": 1.908, "MP2": -0.904, "CCSD(T)": -0.425, "ZBL": 8.256, "Kr–C": 3.345, "Molière": 3.551}, {"distance_Å": 2.2, "r²SCAN": -2.517, "LDA": -3.311, "PBE0": -1.99, "ωB97M-V": -1.522, "Hartree–Fock": 0.045, "MP2": -2.376, "CCSD(T)": -2.057, "ZBL": 4.707, "Kr–C": 1.526, "Molière": 1.535}], "closest_approach": {"about": "The turning point of a head-on collision with that energy in the centre-of-mass frame, by interpolating each method's energies.", "values": [{"energy_eV": 1, "distance_Å": {"r²SCAN": 1.897, "LDA": 1.856, "PBE0": 1.921, "ωB97M-V": 1.949, "Hartree–Fock": 2.056, "MP2": 1.89, "CCSD(T)": 1.915, "ZBL": 2.791, "Kr–C": 2.309, "Molière": 2.303}, "formulas'_errors_in_%_of_r²SCAN's_distance": {"ZBL": 47.1, "Kr–C": 21.7, "Molière": 21.4}, "of_the_methods_but_Hartree–Fock": {"spread_in_%_of_r²SCAN's_distance": 4.9, "against_ZBL": "all stop the atoms closer together"}}, {"energy_eV": 3, "distance_Å": {"r²SCAN": 1.826, "LDA": 1.792, "PBE0": 1.843, "ωB97M-V": 1.862, "Hartree–Fock": 1.943, "MP2": 1.819, "CCSD(T)": 1.838, "ZBL": 2.367, "Kr–C": 2.028, "Molière": 2.04}, "formulas'_errors_in_%_of_r²SCAN's_distance": {"ZBL": 29.6, "Kr–C": 11.0, "Molière": 11.7}, "of_the_methods_but_Hartree–Fock": {"spread_in_%_of_r²SCAN's_distance": 3.8, "against_ZBL": "all stop the atoms closer together"}}, {"energy_eV": 10, "distance_Å": {"r²SCAN": 1.674, "LDA": 1.653, "PBE0": 1.682, "ωB97M-V": 1.693, "Hartree–Fock": 1.729, "MP2": 1.668, "CCSD(T)": 1.68, "ZBL": 1.934, "Kr–C": 1.725, "Molière": 1.756}, "formulas'_errors_in_%_of_r²SCAN's_distance": {"ZBL": 15.6, "Kr–C": 3.1, "Molière": 5.0}, "of_the_methods_but_Hartree–Fock": {"spread_in_%_of_r²SCAN's_distance": 2.4, "against_ZBL": "all stop the atoms closer together"}}, {"energy_eV": 30, "distance_Å": {"r²SCAN": 1.476, "LDA": 1.464, "PBE0": 1.479, "ωB97M-V": 1.484, "Hartree–Fock": 1.5, "MP2": 1.472, "CCSD(T)": 1.478, "ZBL": 1.579, "Kr–C": 1.456, "Molière": 1.503}, "formulas'_errors_in_%_of_r²SCAN's_distance": {"ZBL": 7.0, "Kr–C": -1.3, "Molière": 1.9}, "of_the_methods_but_Hartree–Fock": {"spread_in_%_of_r²SCAN's_distance": 1.4, "against_ZBL": "all stop the atoms closer together"}}, {"energy_eV": 100, "distance_Å": {"r²SCAN": 1.221, "LDA": 1.215, "PBE0": 1.222, "ωB97M-V": 1.224, "Hartree–Fock": 1.231, "MP2": 1.221, "CCSD(T)": 1.223, "ZBL": 1.239, "Kr–C": 1.173, "Molière": 1.233}, "formulas'_errors_in_%_of_r²SCAN's_distance": {"ZBL": 1.4, "Kr–C": -4.0, "Molière": 0.9}, "of_the_methods_but_Hartree–Fock": {"spread_in_%_of_r²SCAN's_distance": 0.7, "against_ZBL": "all stop the atoms closer together"}}, {"energy_eV": 300, "distance_Å": {"r²SCAN": 0.974, "LDA": 0.971, "PBE0": 0.975, "ωB97M-V": 0.976, "Hartree–Fock": 0.98, "ZBL": 0.969, "Kr–C": 0.929, "Molière": 0.995}, "formulas'_errors_in_%_of_r²SCAN's_distance": {"ZBL": -0.5, "Kr–C": -4.7, "Molière": 2.1}, "of_the_methods_but_Hartree–Fock": {"spread_in_%_of_r²SCAN's_distance": 0.5, "against_ZBL": "all stop the atoms farther apart"}}, {"energy_eV": 1000, "distance_Å": {"r²SCAN": 0.718, "LDA": 0.716, "PBE0": 0.718, "ωB97M-V": 0.719, "Hartree–Fock": 0.721, "ZBL": 0.713, "Kr–C": 0.687, "Molière": 0.748}, "formulas'_errors_in_%_of_r²SCAN's_distance": {"ZBL": -0.8, "Kr–C": -4.3, "Molière": 4.1}, "of_the_methods_but_Hartree–Fock": {"spread_in_%_of_r²SCAN's_distance": 0.3, "against_ZBL": "all stop the atoms farther apart"}}, {"energy_eV": 3000, "distance_Å": {"r²SCAN": 0.519, "LDA": 0.519, "PBE0": 0.519, "ωB97M-V": 0.52, "Hartree–Fock": 0.52, "ZBL": 0.515, "Kr–C": 0.4989, "Molière": 0.541}, "formulas'_errors_in_%_of_r²SCAN's_distance": {"ZBL": -0.9, "Kr–C": -4.0, "Molière": 4.1}, "of_the_methods_but_Hartree–Fock": {"spread_in_%_of_r²SCAN's_distance": 0.2, "against_ZBL": "all stop the atoms farther apart"}}]}, "momentum_transfer_cross_section": {"about": "The classical scattering integral of 1 − cos θ over the impact area, at that energy in the centre-of-mass frame, by our own quadrature. A calculated curve counts only where it's positive, so the pair's attraction is left out. The nuclear stopping is the energy that the moving atom loses to one at rest, integrated over the impact area, and so is that area times half its loss in a head-on collision. It's for the elements' mean masses, and leaves out electronic stopping.", "values": [{"energy_eV": 100, "area_Å²": {"r²SCAN": 5.32, "LDA": 5.27, "PBE0": 5.33, "ωB97M-V": 5.35, "Hartree–Fock": 5.4, "MP2": 5.31, "CCSD(T)": 5.33, "ZBL": 5.57, "Kr–C": 4.92, "Molière": 5.37}, "formulas'_errors_in_%_of_r²SCAN's_area": {"ZBL": 4.7, "Kr–C": -7.5, "Molière": 0.9}, "nuclear_stopping": {"Pd on Te": {"energy_in_the_laboratory_eV": 183, "eV_Å²": {"r²SCAN": 484.0, "ZBL": 507.0}}, "Te on Pd": {"energy_in_the_laboratory_eV": 220, "eV_Å²": {"r²SCAN": 580.0, "ZBL": 607.0}}}}, {"energy_eV": 300, "area_Å²": {"r²SCAN": 3.52, "LDA": 3.49, "PBE0": 3.52, "ωB97M-V": 3.53, "Hartree–Fock": 3.55, "ZBL": 3.48, "Kr–C": 3.18, "Molière": 3.59}, "formulas'_errors_in_%_of_r²SCAN's_area": {"ZBL": -1.2, "Kr–C": -9.7, "Molière": 2.0}, "nuclear_stopping": {"Pd on Te": {"energy_in_the_laboratory_eV": 550, "eV_Å²": {"r²SCAN": 960.0, "ZBL": 948.0}}, "Te on Pd": {"energy_in_the_laboratory_eV": 660, "eV_Å²": {"r²SCAN": 1150.0, "ZBL": 1140.0}}}}, {"energy_eV": 1000, "area_Å²": {"r²SCAN": 1.98, "LDA": 1.97, "PBE0": 1.98, "ωB97M-V": 1.98, "Hartree–Fock": 1.99, "ZBL": 1.94, "Kr–C": 1.8, "Molière": 2.12}, "formulas'_errors_in_%_of_r²SCAN's_area": {"ZBL": -1.8, "Kr–C": -8.8, "Molière": 7.0}, "nuclear_stopping": {"Pd on Te": {"energy_in_the_laboratory_eV": 1834, "eV_Å²": {"r²SCAN": 1800.0, "ZBL": 1770.0}}, "Te on Pd": {"energy_in_the_laboratory_eV": 2199, "eV_Å²": {"r²SCAN": 2160.0, "ZBL": 2120.0}}}}, {"energy_eV": 3000, "area_Å²": {"r²SCAN": 1.08, "LDA": 1.08, "PBE0": 1.08, "ωB97M-V": 1.08, "Hartree–Fock": 1.09, "ZBL": 1.05, "Kr–C": 0.986, "Molière": 1.17}, "formulas'_errors_in_%_of_r²SCAN's_area": {"ZBL": -2.5, "Kr–C": -8.7, "Molière": 8.2}, "nuclear_stopping": {"Pd on Te": {"energy_in_the_laboratory_eV": 5502, "eV_Å²": {"r²SCAN": 2950.0, "ZBL": 2870.0}}, "Te on Pd": {"energy_in_the_laboratory_eV": 6597, "eV_Å²": {"r²SCAN": 3540.0, "ZBL": 3450.0}}}}]}, "electronic_states": {"about": "In r²SCAN. The screening is the energy as a share of the bare nuclei's repulsion. The spin is the excess of electrons with one spin over those with the other, or 2S. Where S² is well over S(S + 1), the determinant mixes several spin states, and its spin needn't be the true ground state's. Other methods' spins are given where their lowest configuration's differs. A dipole is positive if the second atom's end is. The next configuration's energy is over the lowest's, and is given only where one that was run lies within 1 eV. It has to differ in its numbers of σ, π, δ or φ electrons, or of doubly filled orbitals.", "values": [{"distance_Å": 0.35, "screening": 0.0915, "electrons": "36 σ, 39 π, 19 δ, 4 φ", "spin": 2, "S²": 2.01, "highest_filled_level_eV": -4.28, "dipole_D": -2.68, "spin_in_other_methods": {"Hartree–Fock": 4}, "next_configuration_eV": 0.11, "starts_tried": 21}, {"distance_Å": 0.4, "screening": 0.0723, "electrons": "36 σ, 38 π, 20 δ, 4 φ", "spin": 2, "S²": 2.01, "highest_filled_level_eV": -4.72, "dipole_D": -2.69, "starts_tried": 23}, {"distance_Å": 0.45, "screening": 0.0589, "electrons": "36 σ, 38 π, 20 δ, 4 φ", "spin": 2, "S²": 2.01, "highest_filled_level_eV": -5.08, "dipole_D": -3.08, "starts_tried": 25}, {"distance_Å": 0.5, "screening": 0.0487, "electrons": "36 σ, 40 π, 20 δ, 2 φ", "spin": 0, "S²": 1.0, "highest_filled_level_eV": -6.03, "dipole_D": -3.65, "spin_in_other_methods": {"LDA": 2, "PBE0": 2, "ωB97M-V": 2, "Hartree–Fock": 2}, "next_configuration_eV": 0.82, "starts_tried": 26}, {"distance_Å": 0.6, "screening": 0.0333, "electrons": "38 σ, 40 π, 20 δ", "spin": 0, "S²": 0.0, "highest_filled_level_eV": -4.94, "dipole_D": 2.17, "next_configuration_eV": 0.92, "starts_tried": 20}, {"distance_Å": 0.7, "screening": 0.0224, "electrons": "38 σ, 44 π, 16 δ", "spin": 0, "S²": 0.0, "highest_filled_level_eV": -3.87, "dipole_D": 1.45, "spin_in_other_methods": {"Hartree–Fock": 2}, "starts_tried": 18}, {"distance_Å": 0.8, "screening": 0.0154, "electrons": "38 σ, 44 π, 16 δ", "spin": 0, "S²": 0.0, "highest_filled_level_eV": -5.77, "dipole_D": 2.38, "starts_tried": 7}, {"distance_Å": 0.9, "screening": 0.0109, "electrons": "38 σ, 44 π, 16 δ", "spin": 0, "S²": 0.0, "highest_filled_level_eV": -5.7, "dipole_D": 2.54, "starts_tried": 5}, {"distance_Å": 1.0, "screening": 0.00779, "electrons": "38 σ, 44 π, 16 δ", "spin": 0, "S²": 0.0, "highest_filled_level_eV": -6.15, "dipole_D": 1.46, "starts_tried": 6}, {"distance_Å": 1.1, "screening": 0.00552, "electrons": "38 σ, 44 π, 16 δ", "spin": 0, "S²": 0.0, "highest_filled_level_eV": -5.78, "dipole_D": -0.5, "starts_tried": 9}, {"distance_Å": 1.2, "screening": 0.00384, "electrons": "38 σ, 44 π, 16 δ", "spin": 0, "S²": 0.0, "highest_filled_level_eV": -5.23, "dipole_D": -1.05, "next_configuration_eV": 0.14, "starts_tried": 11}, {"distance_Å": 1.3, "screening": 0.00263, "electrons": "39 σ, 43 π, 16 δ", "spin": 2, "S²": 2.01, "highest_filled_level_eV": -4.91, "dipole_D": 0.0, "next_configuration_eV": 0.24, "starts_tried": 13}, {"distance_Å": 1.4, "screening": 0.00177, "electrons": "40 σ, 42 π, 16 δ", "spin": 2, "S²": 2.01, "highest_filled_level_eV": -5.2, "dipole_D": -0.17, "next_configuration_eV": 0.43, "starts_tried": 11}, {"distance_Å": 1.5, "screening": 0.00115, "electrons": "40 σ, 42 π, 16 δ", "spin": 2, "S²": 2.01, "highest_filled_level_eV": -5.43, "dipole_D": -0.67, "next_configuration_eV": 0.84, "starts_tried": 10}, {"distance_Å": 1.6, "screening": 0.000722, "electrons": "40 σ, 42 π, 16 δ", "spin": 2, "S²": 2.01, "highest_filled_level_eV": -5.57, "dipole_D": -0.98, "starts_tried": 16}, {"distance_Å": 1.8, "screening": 0.000203, "electrons": "40 σ, 42 π, 16 δ", "spin": 2, "S²": 2.01, "highest_filled_level_eV": -5.58, "dipole_D": -1.31, "starts_tried": 16}, {"distance_Å": 2.0, "screening": -4.93e-05, "electrons": "40 σ, 42 π, 16 δ", "spin": 2, "S²": 2.01, "highest_filled_level_eV": -5.53, "dipole_D": -1.47, "next_configuration_eV": 0.96, "starts_tried": 17}, {"distance_Å": 2.2, "screening": -0.000161, "electrons": "40 σ, 42 π, 16 δ", "spin": 2, "S²": 2.01, "highest_filled_level_eV": -5.42, "dipole_D": -1.57, "next_configuration_eV": 0.75, "starts_tried": 16}]}, "convergence_with_the_basis": [{"distance_Å": 0.5, "r²SCAN_eV": {"double_zeta": 3393.4, "triple_zeta": 3357.7, "quadruple_zeta": 3337.3}, "triple_over_quadruple_in_%": 0.6}, {"distance_Å": 1.0, "r²SCAN_eV": {"double_zeta": 273.2, "triple_zeta": 268.2, "quadruple_zeta": 267.1}, "triple_over_quadruple_in_%": 0.4}, {"distance_Å": 1.5, "r²SCAN_eV": {"double_zeta": 27.05, "triple_zeta": 26.51, "quadruple_zeta": 26.37}, "triple_over_quadruple_in_%": 0.5}, {"distance_Å": 1.8, "r²SCAN_eV": {"double_zeta": 4.087, "triple_zeta": 3.882, "quadruple_zeta": 3.816}, "triple_over_quadruple_in_%": 1.7}], "against_VASP": {"about": "How close VASP's PAW files can come. These are other runs than those above: r²SCAN without spin and with Fermi smearing of 0.3 eV, for the pair and its atoms, so that both codes treat spin and occupations alike. The values are free energies. VASP had its PBE-made files, a cubic box of 11 Å and the stated cutoff. Its error is against PySCF with all electrons, and includes those of its frozen cores, its overlapping spheres, its cutoff and its box, and that of PySCF's basis. The box's reached 3.5% in tests with Cs, at 3 eV. VASP's error is given as a percentage only where the all-electron repulsion is over 3 eV. A null is a run that didn't converge or finish, as VASP's may not where its spheres overlap far.", "values": [{"distance_Å": 1.1, "all_electrons_eV": 173.0, "VASP_eV": {"Pd and Te at 400 eV": 53.42, "Pd_pv and Te at 400 eV": 67.52, "Pd_sv_GW and Te_sv_GW at 900 eV": 172.9}, "error_in_%": {"Pd and Te at 400 eV": -69.1, "Pd_pv and Te at 400 eV": -61.0, "Pd_sv_GW and Te_sv_GW at 900 eV": -0.1}}, {"distance_Å": 1.2, "all_electrons_eV": 110.1, "VASP_eV": {"Pd and Te at 400 eV": 41.69, "Pd_pv and Te at 400 eV": 51.88, "Pd_sv_GW and Te_sv_GW at 900 eV": 111.4}, "error_in_%": {"Pd and Te at 400 eV": -62.1, "Pd_pv and Te at 400 eV": -52.9, "Pd_sv_GW and Te_sv_GW at 900 eV": 1.1}}, {"distance_Å": 1.3, "all_electrons_eV": 69.66, "VASP_eV": {"Pd and Te at 400 eV": 33.1, "Pd_pv and Te at 400 eV": 40.29, "Pd_sv_GW and Te_sv_GW at 900 eV": 71.58}, "error_in_%": {"Pd and Te at 400 eV": -52.5, "Pd_pv and Te at 400 eV": -42.2, "Pd_sv_GW and Te_sv_GW at 900 eV": 2.8}}, {"distance_Å": 1.4, "all_electrons_eV": 43.59, "VASP_eV": {"Pd and Te at 400 eV": 25.74, "Pd_pv and Te at 400 eV": 30.41, "Pd_sv_GW and Te_sv_GW at 900 eV": 44.86}, "error_in_%": {"Pd and Te at 400 eV": -41.0, "Pd_pv and Te at 400 eV": -30.2, "Pd_sv_GW and Te_sv_GW at 900 eV": 2.9}}, {"distance_Å": 1.5, "all_electrons_eV": 26.72, "VASP_eV": {"Pd and Te at 400 eV": 18.74, "Pd_pv and Te at 400 eV": 21.46, "Pd_sv_GW and Te_sv_GW at 900 eV": 27.19}, "error_in_%": {"Pd and Te at 400 eV": -29.8, "Pd_pv and Te at 400 eV": -19.7, "Pd_sv_GW and Te_sv_GW at 900 eV": 1.8}}, {"distance_Å": 1.6, "all_electrons_eV": 15.78, "VASP_eV": {"Pd and Te at 400 eV": 12.38, "Pd_pv and Te at 400 eV": 13.88, "Pd_sv_GW and Te_sv_GW at 900 eV": 15.85}, "error_in_%": {"Pd and Te at 400 eV": -21.6, "Pd_pv and Te at 400 eV": -12.1, "Pd_sv_GW and Te_sv_GW at 900 eV": 0.4}}, {"distance_Å": 1.8, "all_electrons_eV": 4.103, "VASP_eV": {"Pd and Te at 400 eV": 3.431, "Pd_pv and Te at 400 eV": 3.831, "Pd_sv_GW and Te_sv_GW at 900 eV": 4.038}, "error_in_%": {"Pd and Te at 400 eV": -16.4, "Pd_pv and Te at 400 eV": -6.6, "Pd_sv_GW and Te_sv_GW at 900 eV": -1.6}}, {"distance_Å": 2.0, "all_electrons_eV": -0.664, "VASP_eV": {"Pd and Te at 400 eV": -0.876, "Pd_pv and Te at 400 eV": -0.779, "Pd_sv_GW and Te_sv_GW at 900 eV": -0.709}}, {"distance_Å": 2.2, "all_electrons_eV": -2.395, "VASP_eV": {"Pd and Te at 400 eV": -2.499, "Pd_pv and Te at 400 eV": -2.456, "Pd_sv_GW and Te_sv_GW at 900 eV": -2.42}}, {"distance_Å": 2.4, "all_electrons_eV": -2.797, "VASP_eV": {"Pd and Te at 400 eV": -2.86, "Pd_pv and Te at 400 eV": -2.826, "Pd_sv_GW and Te_sv_GW at 900 eV": -2.809}}]}, "run_times": ["a free atom's levels in PySCF, in r²SCAN and then Hartree–Fock, to choose its frozen core, 2 runs (1 atoms): 4 to 5 s each on 16 vCPUs (AMD EPYC).", "all-electron runs of a free atom in PySCF: a search of its configurations in r²SCAN, and then LDA, PBE0, ωB97M-V, Hartree–Fock, MP2 and CCSD(T), 2 runs (1 atoms): 67 to 75 s each on 16 vCPUs (AMD EPYC).", "all-electron runs of the pair at each distance in PySCF: a search of its configurations in r²SCAN, and then LDA, PBE0, ωB97M-V, Hartree–Fock, MP2 and CCSD(T) (2 atoms): 4,413 s on 32 vCPUs (Intel Xeon).", "a search of the pair's configurations, in all-electron Hartree–Fock in PySCF (2 atoms): 3,174 s on 16 vCPUs (Intel Xeon).", "all-electron runs of a free atom in PySCF, from each high-spin filling of its s and d orbitals: r²SCAN, LDA, PBE0, ωB97M-V, Hartree–Fock, MP2 and CCSD(T) (1 atoms): 77 s on 16 vCPUs (AMD EPYC).", "a wider search of the pair's configurations, in all-electron r²SCAN in PySCF (2 atoms): 549 s on 32 vCPUs (Intel Xeon).", "all-electron r²SCAN single points without spin in PySCF, of the pair and its atoms (2 atoms): 181 s on 16 vCPUs (AMD EPYC)."]}